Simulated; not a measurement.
{"formula": "MoO(P2O7)", "space_group": "C2/m", "property": "one free layer's structure and bands, and the energy to peel it off the crystal", "method": {"name": "r²SCAN+rVV10, with HSE06 for the gap that is marked so", "program": "dft", "known_error": "In our tests its exfoliation energies lay within the wide scatter of measurements for three crystals and 35% under the one measurement for a fourth, the gaps of 11 monolayers were on average a fifth narrower than tunnelling spectra give on a substrate (which itself narrows them), and the ionisation energies of three dichalcogenides were within 0.15 eV of the usual values on a substrate, so that with the narrow gaps their affinities came out 0.4 to 0.6 eV too large, while wide-gap BN's ionisation energy was 1.5 eV too small. Those tests were all without HSE06."}, "notes": ["The layer's values leave out spin–orbit coupling.", "The shortest contact between the crystal's layers is O–O.", "The layer was relaxed with about 14 Å of vacuum between its images, keeping its symmetry, and wasn't tested for distortions or unstable vibrations. Its cell is converged to about 0.3% by its stress, with any steps made between relaxations in fixed cells.", "The space group and the ground state are the bulk crystal's, as are the sizes of the errors in the later notes, though their warnings about the method hold for the layer too.", "The remaining notes are on the crystal's structure and ground state.", "The gap in r²SCAN+rVV10 is typically 20 to 30% too narrow, by our tests."], "caution": "Some of these results are doubtful; see the notes after them.", "structure": {"free_layer": {"layer_group_in_its_standard_setting": "p2_1/m11", "cell": {"a": 5.144, "b": 6.883, "gamma": 90.0}, "columns": ["element", "x", "y", "height_Å"], "atoms": [["Mo", 0.75, 0.8687, -2.278], ["Mo", 0.25, 0.1313, 2.278], ["P", 0.25, 0.1566, -1.358], ["P", 0.25, 0.5906, -1.286], ["P", 0.75, 0.4094, 1.286], ["P", 0.75, 0.8434, 1.358], ["O", 0.75, 0.8709, -3.938], ["O", 0.0117, 0.0696, -2.065], ["O", 0.0142, 0.6765, -2.065], ["O", 0.4858, 0.6765, -2.065], ["O", 0.4883, 0.0696, -2.065], ["O", 0.25, 0.3738, -1.83], ["O", 0.75, 0.3836, -0.165], ["O", 0.75, 0.8694, -0.11], ["O", 0.25, 0.1306, 0.11], ["O", 0.25, 0.6164, 0.165], ["O", 0.75, 0.6262, 1.83], ["O", 0.5117, 0.9304, 2.065], ["O", 0.5142, 0.3235, 2.065], ["O", 0.9858, 0.3235, 2.065], ["O", 0.9883, 0.9304, 2.065], ["O", 0.25, 0.1291, 3.938]], "relaxed_in": "r²SCAN+rVV10"}, "bulk_crystal": {"cell": {"a": 15.203, "b": 5.151, "c": 6.902, "beta": 102.74}, "sites": [["Mo", "4i", 0.0976, 0, 0.2933], ["P", "4i", 0.3371, 0, 0.9534], ["P", "4i", 0.3421, 0, 0.3881], ["O", "4i", 0.0144, 0, 0.7583], ["O", "4i", 0.2392, 0, 0.8815], ["O", "4i", 0.2428, 0, 0.3633], ["O", "4i", 0.3747, 0, 0.1876], ["O", "8j", 0.1106, 0.2649, 0.1085], ["O", "8j", 0.1111, 0.2623, 0.5003]], "relaxed_in": "r²SCAN+rVV10", "starting_structure": "a guess, made by putting other elements into another crystal's structure, and relaxing or resizing it with learned potentials"}}, "values": {"exfoliation_energy_meV_per_Å2": 17.5, "exfoliation_energy_meV_per_atom": 28, "layer_band_gap_eV": 1.76, "layer_gap_is_direct": true, "layer_valence_top_at": "Γ", "layer_conduction_bottom_at": "Γ", "layer_band_gap_hse06_eV": 2.78, "layer_ionisation_energy_eV": 8.21, "layer_electron_affinity_eV": 6.45, "layer_magnetic_order": "none", "layer_thickness_between_outermost_nuclei_Å": 7.88, "layer_strain_when_freed_percent": {"least": -0.3, "greatest": -0.1}, "layer_spacing_in_the_crystal_Å": 7.41, "shortest_contact_between_layers_Å": 2.88}, "ground_state": {"method": "r²SCAN+rVV10", "program": "dft", "energy_above_hull_meV_per_atom": 0, "magnetic_order": "none"}, "notes_on_the_results": {"notes": ["Where the edges lie is less sure than the gap, since other valleys may come close.", "In HSE06, by the DFT code, at the same positions and without spin–orbit coupling, the layer's gap is 2.78 eV, direct or nearly so. The crystal's gap in HSE06 is 2.72 eV."]}, "run_times": {"this_property": ["r²SCAN+rVV10 single point, 5 runs (22 atoms): from 8 s (20 k-points, cell with vacuum) to 16 s (80 k-points) on 16 vCPUs (AMD EPYC), summing to 53 s.", "r²SCAN+rVV10 relaxation in a fixed cell, 4 runs (22 atoms, 20 k-points, cell with vacuum): from 12 s (6 steps) to 19 s (8 steps) on 16 vCPUs (AMD EPYC), summing to 63 s.", "r²SCAN+rVV10 single point with band energies, 2 runs (22 atoms, 20 k-points, cell with vacuum): 9 s (bands at 10 k-points) and 20 s (bands at 54 k-points) on 16 vCPUs (AMD EPYC).", "HSE06 single point with band energies (22 atoms, 18 k-points, bands at 1 k-point, cell with vacuum): 30 s on 32 vCPUs (AMD EPYC).", "HSE06 single point (22 atoms, 48 k-points): 26 s on 16 vCPUs (AMD EPYC).", "Together these used 62 vCPU-minutes."]}}